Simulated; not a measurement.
{"material": "amorphous Si₆₉Sr₁₈Y₁₃ oxynitride with 5% N", "family": "silicate, aluminate and oxynitride glasses", "design": {"Al": 0, "Mg": 0, "Sr": 18, "La": 0, "Y": 13, "Sc": 0, "Ta": 0, "Ti": 0, "nitrogen": 5}, "nominal_atomic_percent": {"Si": 25.44, "Sr": 6.64, "Y": 4.79, "O": 59.97, "N": 3.16}, "method": "A learned potential (a NEP fitted to r²SCAN) cooled 16 melts of about 400 atoms from 3931 K at 7 K/ps in LAMMPS. Anions were kept from pairing in the melts, and any percentage of N in the name is of the anions. The densities and neighbours are the potential's, at 300 K, over the 16 that stayed amorphous. The mean coordination counts the anions around a cation, which lie within 2.1 Å of Si, 3.3 Å of Sr and 3 Å of Y, or 0.1 Å more for nitrogen. The neighbours are counted in the same way. The rest are means over small cells, which the potential quenched faster. r²SCAN in the DFT code relaxed the atoms without spin, in a cell whose volume the potential had set, and HSE06 was run on the result. A gap lies between a cell's highest filled and lowest empty levels at Γ, so tail and defect states count. The formation energy is from the elements' crystals and O₂ and N₂ molecules, with no correction. The quench is many orders of magnitude faster than any real melt's, and the glass has no hydrogen or pores, so a deposited film may be denser or lighter. This composition may crystallise, unmix or lose nitrogen when it is really melted.", "check_against_measurements": {"summary": "This method's density was compared with 56 measurements on bulk silicate, aluminate and oxynitride glasses, of which 23 were new after the potential's last refit. It was 4% low on average and 11% low at worst, in the only glass with Ta, and a change between two glasses was off by 3.7% (root mean square). Only one glass had Ti, and every one with nitrogen also had Mg, Sr, Sc, Y or La. The number density is the same quantity over the known mean mass, so it has the same errors. No deposited film was compared, and nor was any gap, formation energy or coordination number.", "properties": {"density": {"bar": "met", "least_change_taken_as_resolved": "8%"}, "number density": {"bar": "met", "least_change_taken_as_resolved": "8%"}}}, "density_g_per_cm3": {"mean": 3.129, "standard_error": 0.011}, "atoms_per_nm3": {"mean": 69.124, "standard_error": 0.216}, "mean_coordination": {"mean": 4.832, "standard_error": 0.012}, "formation_energy_ev_per_atom": {"mean": -3.01, "standard_error": 0.012}, "r2scan_gap_ev": {"mean": 4.091, "standard_error": 0.179}, "hse06_gap_ev": {"mean": 5.044, "standard_error": 0.188}, "each_glass_density_g_per_cm3": [3.173, 3.185, 3.068, 3.077, 3.108, 3.151, 3.207, 3.148, 3.092, 3.117, 3.146, 3.084, 3.11, 3.136, 3.093, 3.177], "neighbours": {"Si": {"O": {"number": 3.721, "distance_angstrom": 1.636}, "N": {"number": 0.283, "distance_angstrom": 1.697}}, "Sr": {"O": {"number": 6.722, "distance_angstrom": 2.707}, "N": {"number": 0.322, "distance_angstrom": 2.769}}, "Y": {"O": {"number": 5.837, "distance_angstrom": 2.341}, "N": {"number": 0.319, "distance_angstrom": 2.514}}}, "small_cells": {"asked": 6, "relaxed": 6, "with_hse06": 6, "whose_relaxation_ended_early": 0, "with_crystalline_order": 0}, "run_times": ["a learned potential's quench at 7 K/ps in LAMMPS, 4 melts to a run, 4 runs (399 to 401 atoms): 3,774 to 4,177 s each on 4 vCPUs (AMD EPYC).", "a learned potential's quench of 6 small cells in LAMMPS (79 atoms): 237 s on 4 vCPUs (AMD EPYC).", "r²SCAN relaxation, 6 runs (79 to 81 atoms): 29 to 76 s each on 16 vCPUs (AMD EPYC).", "r²SCAN single point, 6 runs (79 to 81 atoms): 6 to 17 s each on 16 vCPUs (AMD EPYC, Intel Xeon).", "HSE06 single point, 6 runs (79 to 81 atoms): 12 to 36 s each on 16 vCPUs (AMD EPYC, Intel Xeon)."]}